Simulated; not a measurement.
{"formula": "Cs2NaAmI6", "space_group": "Fm-3m", "property": "relaxed structure and formation energy", "method": {"name": "r²SCAN+rVV10", "program": "dft", "known_error": "On compounds of Pa to Cm in our tests, with or without rVV10, it missed over 50 measured formation enthalpies by 0.07 to 0.08 eV per atom and 147 volumes by 2.2% on average."}, "notes": ["DFT took every step of the relaxation. No distortion of lower symmetry was looked for, except any that an order of spins or orbitals brings, so the crystal may be unstable against one.", "The values with spin–orbit coupling rest on a further run, with no atom moved and the spins started along c. All the others leave it out. With Pa to Cm we haven't tested the coupling's effect on the formation energy against measurement, and it can differ much between functionals and between programs.", "The hull is built from a list of measured and predicted phases of these elements, in the same method. Most of those were relaxed by a learned potential and then loosely by DFT, which in a few left the potential's cell as it was.", "In our tests the cohesive energies of Th to Cm missed by up to 1 eV per atom.", "The density takes Am's mass number as 243.", "Our list of phases has no other structure of this formula, so none was compared.", "Nearly all the compounds of Am from which the hull is built are copies of like elements' compounds, so a missing competing phase is likelier than usual.", "A partly filled 5f shell has several states in r²SCAN, and a calculation can end in one that is up to 0.1 eV per atom above the lowest, with another gap and another ranking of the magnetic orders. In our tests against measurement, r²SCAN bound trivalent americium too weakly, by about 0.8 eV for each Am atom, and tetravalent by 0.4. So it can make americium divalent where it really isn't.", "The moments on americium are the spins alone, without the orbital moment. In trivalent americium, the usual kind, the orbital moment cancels the spin, so americium may really have no moment.", "Americium has no stable isotope, so this crystal is radioactive.", "r²SCAN+rVV10 can choose the wrong magnetic order, or give one to a crystal that really has none."], "caution": "Some of these results are doubtful; see the notes after them.", "values": {"formation_energy_eV_per_atom": -1.561, "energy_above_hull_meV_per_atom": 21, "cohesive_energy_eV_per_atom": 2.96, "band_gap_eV": 0.2, "gap_is_direct": false, "least_direct_gap_eV": 0.29, "density_g_per_cm3": 4.71, "volume_Å3_per_atom": 45.59, "magnetic_order": "ferromagnetic", "kind_of_order_is_decided_in_this_method": false, "net_moment_μB_per_formula_unit": 6.0, "formation_energy_with_spin_orbit_eV_per_atom": -1.558, "band_gap_with_spin_orbit_eV": 0.17, "dimensions_of_bonding": 3, "is_polar": false, "nearest_neighbours_Å": {"Am–I": 3.05, "Na–I": 3.06, "Cs–I": 4.32}, "neighbours": {"Cs": "12 I at 4.32 Å [CsI₁₂ cuboctahedron]", "Na": "6 I at 3.06 Å [NaI₆ octahedron]", "Am": "6 I at 3.05 Å [AmI₆ octahedron]", "I": "1 Am at 3.05 Å, 1 Na at 3.06 Å and 4 Cs at 4.32 Å"}, "lowest_mixture_of_other_formulas": [{"formula": "Cs2AmI5", "space_group": "Pnma", "share_of_atoms": 0.8, "formation_energy_eV_per_atom": -1.61, "structure_is_by_analogy": true}, {"formula": "NaI", "space_group": "Fm-3m", "share_of_atoms": 0.2, "formation_energy_eV_per_atom": -1.472, "structure_is_from": "the Materials Project"}], "energy_above_that_mixture_meV_per_atom": 21}, "structure": {"cell": {"a": 12.218}, "sites": [["Cs", "8c", 0.25, 0.25, 0.25], ["Na", "4a", 0, 0, 0], ["Am", "4b", 0.5, 0.5, 0.5], ["I", "24e", 0.2501, 0, 0]], "relaxed_in": "r²SCAN+rVV10", "before_relaxation": {"source": "a guess, made by putting other elements into another crystal's structure, with its cell estimated from like compounds, by learned potentials and a fit to DFT's volumes", "space_group": "Fm-3m", "cell": {"a": 12.405}, "sites": [["Cs", "8c", 0.25, 0.25, 0.25], ["Na", "4a", 0, 0, 0], ["Am", "4b", 0.5, 0.5, 0.5], ["I", "24e", 0.2525, 0, 0]]}}, "notes_on_the_results": {"notes": ["Through its 6 I, Na shares corners with 6 Am. Through its 6 I, Am shares corners with 6 Na. That count leaves out Cs.", "The formation energy is relative to bcc Cs, bcc Na, double hcp Am (antiferromagnetic in r²SCAN+rVV10, unlike the real metal) and solid I₂.", "The relaxed crystal is itself among the listed phases, one built by analogy with a form of Cs₂NaCeI₆.", "The magnetic order is undecided, since the lowest states are too close to rank with confidence. The spins lie 8.6 Å or more apart and hardly couple, so they would be paramagnetic at all but the lowest temperatures.", "A distortion to a lower symmetry strains the crystal by up to 1.6% and shifts atoms by up to 0.02 Å, which is averaged out in the structure that is given.", "The band gap is indirect, from Γ to L. Both edges of the gap belong to the majority spin. The least direct gap within one spin lies at L. r²SCAN puts the filled 5f levels of americium too high and the empty ones too low, so the real gap may be much wider than r²SCAN's, as it was by 1.5 to 2 eV in our tests of three dioxides.", "Spin–orbit coupling changes the gap by at most a third, and on average narrows the direct gaps by under a third of the least one, so the bands are taken not to be inverted by it."]}, "run_times": {"relaxation_and_ground_state": ["r²SCAN+rVV10 single point, 7 runs (10 atoms, spin-polarised): from 66 s (3×3×3 k-mesh) to 1.9 min (4×4×4 k-mesh, light settings) on 4 vCPUs (Intel Xeon), summing to 11 min.", "r²SCAN+rVV10 single point, 5 runs (20 atoms, spin-polarised): from 37 s (32 k-points, light settings) to 4.2 min (63 k-points) on 16 vCPUs (Intel Xeon), summing to 7.9 min.", "r²SCAN+rVV10 relaxation, 6 runs (spin-polarised): from 84 s (10 atoms, 108 k-points, 2 steps) to 4.6 min (20 atoms, 36 k-points, 5 steps) on 16 vCPUs (Intel Xeon), summing to 14 min.", "r²SCAN+rVV10 single point with band energies, 4 runs (10 atoms, spin-polarised): from 32 s (3×3×3 k-mesh, bands at 13 k-points) to 60 s (108 k-points, bands at 51 k-points) on 16 vCPUs (Intel Xeon), summing to 3.2 min.", "r²SCAN+rVV10+SOC single point with band energies, 2 runs (10 atoms, 3×3×3 k-mesh): 2.1 min (bands at 13 k-points) and 7.3 min (with a search for the band edges over many further k-points) on 16 vCPUs (AMD EPYC).", "Together these used 9.9 vCPU-hours."]}}